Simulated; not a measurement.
{"formula": "SrMgZnIn2", "space_group": "I-4m2", "property": "relaxed structure and formation energy", "method": {"name": "r²SCAN", "program": "dft", "known_error": "On alloys and other crystals with few anions or none in our tests, it missed measured formation enthalpies by 0.05 eV per atom and volumes by 1.5% on average. Its competing phases and elements may have used any of our builds. Put on one zero, their energies agreed within 0.13 meV per atom in nine of ten, but about one magnetic run in fifty ended in another state."}, "notes": ["A learned potential took the relaxation's first steps, and DFT finished it. No distortion of lower symmetry was looked for, except any that an order of spins or orbitals brings, so the crystal may be unstable against one.", "The hull is built from a list of measured and predicted phases of these elements, in the same method. Most of those were relaxed by a learned potential and then loosely by DFT, which in a few left the potential's cell as it was.", "The states at the Fermi level are averaged over about 0.1 eV.", "Our list of phases has no other structure of this formula, so none was compared."], "values": {"formation_energy_eV_per_atom": -0.349, "energy_above_hull_meV_per_atom": 75, "cohesive_energy_eV_per_atom": 2.3, "band_gap_eV": 0.0, "states_at_fermi_level_per_eV_per_atom": 0.44, "unenhanced_sommerfeld_coefficient_mJ_per_K2_per_mol_of_atoms": 1.03, "density_g_per_cm3": 5.2, "volume_Å3_per_atom": 25.98, "magnetic_order": "none", "dimensions_of_bonding": 3, "is_polar": false, "nearest_neighbours_Å": {"Mg–In": 2.83, "Zn–In": 2.83, "Sr–In": 3.55}, "neighbours": {"Sr": "8 In at 3.55 Å, 4 Mg at 3.83 Å and 4 Zn at 3.83 Å", "Mg": "4 In at 2.83 Å, 4 Zn at 3.26 Å and 4 Sr at 3.83 Å [distorted cuboctahedron]", "Zn": "4 In at 2.83 Å, 4 Mg at 3.26 Å and 4 Sr at 3.83 Å [distorted cuboctahedron]", "In": "2 Mg at 2.83 Å, 2 Zn at 2.83 Å, 1 In at 2.84 Å and 4 Sr at 3.55 Å"}, "lowest_mixture_of_other_formulas": [{"formula": "SrIn2", "space_group": "P6_3/mmc", "share_of_atoms": 0.45, "formation_energy_eV_per_atom": -0.621, "structure_is_from": "the Materials Project"}, {"formula": "MgZn2", "space_group": "P6_3/mmc", "share_of_atoms": 0.3, "formation_energy_eV_per_atom": -0.165, "structure_is_from": "the Materials Project"}, {"formula": "SrMg2In2", "space_group": "I4/mmm", "share_of_atoms": 0.25, "formation_energy_eV_per_atom": -0.382, "structure_is_from": "the Materials Project"}], "energy_above_that_mixture_meV_per_atom": 75}, "structure": {"cell": {"a": 4.606, "c": 12.245}, "sites": [["Sr", "2a", 0, 0, 0], ["Mg", "2c", 0, 0.5, 0.25], ["Zn", "2d", 0, 0.5, 0.75], ["In", "4e", 0, 0, 0.384]], "relaxed_in": "r²SCAN", "before_relaxation": {"source": "a calculated one from the Alexandria database", "space_group": "I-4m2", "cell": {"a": 4.572, "c": 12.692}, "sites": [["Sr", "2a", 0, 0, 0], ["Mg", "2c", 0, 0.5, 0.25], ["Zn", "2d", 0, 0.5, 0.75], ["In", "4e", 0, 0, 0.3858]]}}, "notes_on_the_results": {"notes": ["The formation energy is relative to fcc Sr (ferromagnetic in r²SCAN, unlike the real metal; the moments lower that metal by about 8 meV per Sr atom), hcp Mg, hcp Zn and tetragonal In.", "No moments survive from a start with parallel spins."]}, "run_times": {"relaxation_and_ground_state": ["The learned potential PET-MAD, first guess at the structure, which DFT may not use (5 atoms): 11 s on 4 vCPUs (Intel Xeon).", "r²SCAN single point, 4 runs (5 atoms): from 7 s (243 k-points, light settings) to 17 s (800 k-points) on 4 vCPUs (AMD EPYC), summing to 42 s.", "r²SCAN relaxation (5 atoms, 288 k-points, 4 steps): 16 s on 4 vCPUs (AMD EPYC).", "r²SCAN single point with band energies (5 atoms, 400 k-points, bands at 153 k-points): 22 s on 4 vCPUs (AMD EPYC).", "Together these used 6.1 vCPU-minutes."]}}